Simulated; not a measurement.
{"formula": "KTlPaI6", "space_group": "P-31c", "property": "electric field gradients and quadrupole couplings", "method": {"name": "r²SCAN+rVV10", "program": "dft", "known_error": "In our tests on 74 crystals, none a known magnet or with a U, 83 quadrupole couplings lay typically 10% from the measured ones, but small ones can be far off, and in four salts with nearly degenerate d orbitals Fe's Mössbauer splittings were mostly 1.6 to 3 times too large."}, "notes": ["The gradients are for atoms at rest. Vzz is the tensor's principal value of largest size. A coupling is the size of eQVzz/h, for the isotope's tabulated quadrupole moment Q (Stone, IAEA, INDC(NDS)-0833, 2021).", "Spin–orbit coupling is left out, which can move the gradients at and beside Tl, Pa and I. In our tests it moved some heavy elements' by next to nothing, and Bi's in Bi₂Se₃ by over half.", "We haven't compared a gradient at Tl with measurement, so the known error doesn't cover it.", "The gradients are those of the magnetic state, whose order, uneven filling of the orbitals or slight distortion can give a site a gradient or an asymmetry that the structure's symmetry forbids. Where it makes a site's atoms differ, the largest is given. An NQR line leaves out the hyperfine field of that order, which would split it.", "The remaining notes are on the crystal's structure and ground state.", "Few compounds of Pa have been made, so a missing competing phase is likelier than usual.", "A partly filled 5f shell has several states in r²SCAN, and a calculation can end in one that is up to 0.1 eV per atom above the lowest, with another gap and another ranking of the magnetic orders.", "r²SCAN puts the filled 5f levels of protactinium too high and the empty ones too low, so the real gap may be much wider than r²SCAN's, as it was by 1.5 to 2 eV in our tests of three dioxides.", "With spin–orbit coupling a gap in r²SCAN+rVV10 is usually too narrow, so it needn't be nearer the real one than the gap without.", "r²SCAN+rVV10 can choose the wrong magnetic order, or give one to a crystal that really has none."], "caution": "The crystal's structure or ground state is in some doubt; see the notes after the results.", "structure": {"cell": {"a": 8.405, "c": 13.923}, "sites": [["K", "2c", "1/3", "2/3", 0.25], ["Tl", "2b", 0, 0, 0], ["Pa", "2d", "2/3", "1/3", 0.25], ["I", "12i", 0.0386, 0.3738, 0.623]], "relaxed_in": "r²SCAN+rVV10", "starting_structure": "a calculated one from the Alexandria database"}, "values": {"sites": {"K": {"Vzz_1e21_V_per_m2": 0.46, "asymmetry": 0.0, "isotope": "39K", "quadrupole_coupling_size_MHz": 0.674, "highest_NQR_line_MHz": 0.337}, "Tl": {"Vzz_1e21_V_per_m2": 3.42, "asymmetry": 0.0}, "Pa": {"Vzz_1e21_V_per_m2": null}, "I": {"Vzz_1e21_V_per_m2": 14.8, "asymmetry": 0.57, "Vzz_axis": "at 15° to its shortest bond (to Pa)", "isotope": "127I", "quadrupole_coupling_size_MHz": 246, "highest_NQR_line_MHz": 69.7}}}, "ground_state": {"method": "r²SCAN+rVV10", "program": "dft", "energy_above_hull_meV_per_atom": 54, "magnetic_order": "antiferromagnetic", "kind_of_order_is_decided_in_this_method": false}, "notes_on_the_results": {"notes": ["In 10²¹ V/m², Vzz comes out as −0.85 (asymmetry 0.00) at Pa. That isn't given as a value, since the f shell may be partly filled, and this calculation can't be relied on for which of its orbitals are filled.", "By Löwdin's projections, I's p orbital along the axis of Vzz holds 1.65 electrons, and the two across it 1.82 each on average. These counts move charge from anions to cations, so they compare only between sites with like neighbours, and to about 0.03 electron. In our tests an imbalance of under 0.2 electron followed the gradient poorly.", "The remaining notes are on the crystal's structure and ground state.", "The ground state's moments on protactinium are the spins alone, without the orbital moments that spin–orbit coupling brings. The real moments on protactinium, and their order, may be quite different, or they may vanish.", "The magnetic order is undecided, since the lowest states are too close to rank with confidence. The spins lie 8.4 Å or more apart and hardly couple, so they would be paramagnetic at all but the lowest temperatures.", "The ground state's band edges weren't searched for again with spin–orbit coupling, so its gap with that may be too wide."]}, "run_times": {"this_property": ["r²SCAN+rVV10 single point with electric field gradients (18 atoms, 48 k-points, spin-polarised): 57 s on 16 vCPUs (AMD EPYC).", "r²SCAN+rVV10 single point (18 atoms, 48 k-points, spin-polarised): 67 s on 16 vCPUs (AMD EPYC).", "Together these used 33 vCPU-minutes."]}}